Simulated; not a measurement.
{"formula": "BaIn(AsO4)2", "space_group": "C2/m", "property": "band gap", "method": {"name": "HSE06, without phonons or spin–orbit coupling", "program": "The DFT code, with its own PAW data", "known_error": "We have no test on such magnets, and in our tests on 44 magnetic insulators of 3d metals HSE06 missed the measured gap by 0.7 eV on average."}, "notes": ["HSE06 with spin–orbit coupling isn't set up here for magnets.", "Spin–orbit coupling, which is left out, may change this gap.", "The remaining notes are on the crystal's structure and ground state.", "r²SCAN can give a metal moments that are too large, or that the real one lacks, and can choose the wrong order."], "caution": "The crystal's structure or ground state is in some doubt; see the notes after the results.", "structure": {"cell": {"a": 8.408, "b": 5.548, "c": 8.08, "beta": 94.29}, "sites": [["Ba", "2a", 0, 0, 0], ["In", "2c", 0, 0, 0.5], ["As", "4i", 0.3821, 0, 0.713], ["O", "4i", 0.2571, 0, 0.5347], ["O", "4i", 0.305, 0, 0.8971], ["O", "8j", 0.0055, 0.249, 0.2982]], "relaxed_in": "r²SCAN", "starting_structure": "a calculated one from the Alexandria database"}, "values": {"band_gap_eV": 0.19, "gap_type": null, "least_direct_gap_eV": null, "band_gap_with_spin_orbit_eV": null, "sizes_of_the_largest_moments_within_atomic_spheres_μB": {"O": 0.41}}, "ground_state": {"method": "r²SCAN", "program": "dft", "energy_above_hull_meV_per_atom": 117, "band_gap_eV": 0.0, "magnetic_order": "ferromagnetic", "kind_of_order_is_decided_in_this_method": false}, "notes_on_the_results": {"notes": ["By itself the majority spin has a gap of 4.99 eV, and the minority spin one of 0.19.", "The band edges were sought over the whole zone, but the least direct gap wasn't.", "HSE06's state is the lowest that the DFT code found in a search among other orbitals, spin states and valences, in the ground state's cell and magnetic order.", "It lies 0.3 meV per atom below the state that HSE06 reaches without a search, which has no gap.", "So the result hangs on a very small difference in energy.", "Its electrons have less symmetry than the structure, which wasn't relaxed in that state.", "A distortion would probably widen the gap.", "The search can miss a lower state, and doesn't try orders of the charges or orbitals that need a larger cell.", "The gap is from a k-mesh of 108 points, and is 7% narrower on one of 256.", "The remaining notes are on the crystal's structure and ground state.", "The magnetic order is undecided, since the lowest states are too close to rank with confidence.", "The ground state's Fermi level lies about 0.5 eV below a gap of about 3.5 eV, with 1 hole between them for every 12 atoms. The crystal's carriers and moments are those of holes in its anions' p bands. A functional without exact exchange spreads such holes too far, and so can a hybrid on the same symmetric structure. A real crystal would probably trap them, on single anions or in bonds between two, and not be a magnetic metal."]}, "run_times": {"this_property": ["HSE06 single point (12 atoms, 108 k-points, spin-polarised): 1.8 min on 16 vCPUs (Intel Xeon).", "HSE06 search for a lower state of the electrons (12 atoms, 108 k-points, spin-polarised): 8.0 min on 16 vCPUs (Intel Xeon).", "HSE06 single point with a search for the band edges (12 atoms, 108 k-points, spin-polarised): 73 s on 16 vCPUs (Intel Xeon).", "HSE06 single point with a search for the band edges, on a denser k-mesh (12 atoms, 256 k-points, spin-polarised): 2.8 min on 16 vCPUs (Intel Xeon).", "Together these used 3.7 vCPU-hours."]}}